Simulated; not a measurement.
{"formula": "MoCr2Si", "space_group": "P4_2/mmc", "property": "magnetic ground state among collinear orders", "method": {"name": "r²SCAN", "program": "dft", "known_error": "On metals of V to Ni other than oxides and halides in our tests, it told rightly whether a magnet has a net moment or is an antiferromagnet in 82 of 96, made strong magnets' net moments 14% too large on average, and gave moments to 13 of 22 that have no magnetic order. Its competing phases and elements may have used any of our builds. Put on one zero, their energies agreed within 0.13 meV per atom in nine of ten, but about one magnetic run in fifty ended in another state."}, "notes": ["The moments are spins alone, and a site's is that within a sphere whose radius is about 0.4 of its atom's shortest bond.", "r²SCAN puts the magnetic metals Cr, Fe and Co too low in energy beside many of their compounds, so one that has been made can seem unstable, most of all where that element is among its competing phases.", "Plain r²SCAN's moments in the antiferromagnetic metals that we tested were about right where the measured ones are large, but 1 to 2 μB too high where those are about 2 μB or less. Plain r²SCAN also gives moments, small or large, to many metals that have no magnetic order."], "caution": "Some of these results are doubtful; see the notes after them.", "values": {"magnetic_order": "antiferromagnetic", "kind_of_order_is_decided_in_this_method": true, "net_moment_μB_per_formula_unit": 0.0, "site_moments_μB": {"Cr": [1.85, -1.85]}, "list_of_orders": [{"order": "the ground state's order (spins opposed in all of the Cr–Cr pairs at 2.22 Å, half at 2.85 Å and none at 4.76 Å)", "energy_meV_per_magnetic_atom": -51}, {"order": "spins opposed in all of the Cr–Cr pairs at 2.22 Å, half at 2.85 Å and all at 4.76 Å (1.4 μB on Cr)", "energy_meV_per_magnetic_atom": -49}, {"order": "spins opposed in all of the Cr–Cr pairs at 2.22 Å and none at 4.76 Å (1.5 μB on only half of the Cr)", "energy_meV_per_magnetic_atom": -28}, {"order": "no moments", "energy_meV_per_magnetic_atom": 0}]}, "structure": {"cell": {"a": 4.652, "c": 4.817}, "sites": [["Mo", "2e", 0, 0, 0.25], ["Cr", "4k", 0.2562, 0.5, 0.5], ["Si", "2c", 0, 0.5, 0]], "relaxed_in": "r²SCAN", "starting_structure": "a calculated one from the Open Quantum Materials Database"}, "ground_state": {"method": "r²SCAN", "program": "dft", "energy_above_hull_meV_per_atom": 82}, "notes_on_the_results": {"notes": ["By their coarse meshes of k-points, the list's energies can be several meV off.", "Spins are opposed in all of the Cr–Cr pairs at 2.27 Å and in all at 2.38 Å. The spins form alternating (110) layers, 1.7 Å apart.", "This is the lowest state found from 19 collinear starts. The list's distances and energies, per Cr, are from rougher runs with fewer k-points, on the structure relaxed from parallel spins. With the two compared states relaxed and with the full k-points, this state lies 73 meV per Cr below the state without moments."]}}